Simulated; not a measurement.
{"formula": "CsMgH3", "space_group": "R-3m", "property": "point defect", "of": {"defect": "Ho on Mg's site", "site": ["Mg", "6c", 0, 0, 0.3791]}, "method": {"name": "r²SCAN supercell at one k-point, searched from several starting structures in PBEsol, corrected for its size, and set against HSE06's band edges, with the 4f electrons of Ho held in the core, as many as Ho³⁺ has", "program": "VASP 6.6.1, with our DFT code for the band edges and the permittivity, and pydefect 0.10.1 for the correction", "known_error": "This sort of defect wasn't checked systematically, but donors' levels deeper than 0.1 eV were 0.4 eV from measured ones on average, and anion vacancies' 0.6 eV; any level at which the 4f shell of Ho gains or loses an electron is missing, and so is any charge that needs one; formation energies were 0.5 eV off for Schottky and Frenkel pairs, nearly all in halides, and a like calculation of neutral oxygen vacancies was 0.8 eV off."}, "notes": ["The 4f electrons of Ho are held in the core, so any band edge, level or trapping that they would bring is left out.", "The remaining notes are on the crystal's structure and ground state.", "The measured crystal that matches it was made under high pressure, and may be only metastable at normal pressure.", "The gap in r²SCAN is typically 20 to 30% too narrow, by our tests."], "caution": "Some of these results are doubtful; see the notes after them.", "values": {"host_band_gap_eV": 3.67, "stable_charges": [1, 0], "further_charges_may_be_stable": true, "transition_levels": [{"charges": "+1/0", "above_valence_band_eV": null, "below_conduction_band_eV": null}], "formation_energy_with_fermi_level_at_valence_band_top_eV": {"+1": -1.07, "0": null}, "formation_energy_with_fermi_level_in_mid_gap_eV": 0.76, "growth_for_these_energies": {"chemical_potentials_from_elements_at_0_K_eV": {"Ho": -1.69, "Mg": 0.0}, "in_equilibrium_with": ["elemental Mg", "solid Cs₄Mg₃H₁₀ from the Materials Project", "solid HoH₃ from the Materials Project"]}, "unpaired_electrons_outside_4f_shells": {"+1": 0, "0": 1}}, "structure": {"cell": {"a": 6.232, "c": 22.249}, "sites": [["Cs", "3a", 0, 0, 0], ["Cs", "6c", 0, 0, 0.2132], ["Mg", "3b", 0, 0, 0.5], ["Mg", "6c", 0, 0, 0.3791], ["H", "9e", 0.5, 0, 0], ["H", "18h", 0.1362, 0.8638, 0.5591]], "relaxed_in": "r²SCAN", "starting_structure": "a measured one, of the deuterated compound, from the Crystallography Open Database"}, "ground_state": {"method": "r²SCAN", "program": "our DFT code", "energy_above_hull_meV_per_atom": 0, "magnetic_order": "none"}, "notes_on_the_results": {"notes": ["Charges from +1 to −3 were calculated, in a supercell of 60 atoms whose images lie 10.3 Å apart. There, at one mean-value k-point, away from Γ, VASP relaxed 25 defect structures with PBEsol, and then, with r²SCAN, the best at each charge that the defect held. A relaxation stops, often at its first step in the second functional, once it is predicted to gain under 4 meV more in the first or 8 meV in the second, and that gain is counted. One that runs out of steps may have up to 50 meV left. The size correction (after Kumagai and Oba) uses a static permittivity of 7.9. Of two sites it is on the one that is lowest at a charge of +1, by 0.72 eV in PBEsol. Its other charges were started only there, and on another site its levels may differ.", "Aligned by the mean electrostatic potential, HSE06's valence-band top lies 0.41 eV below r²SCAN's, and its conduction-band bottom 0.02 eV above r²SCAN's, whose gap is 3.25 eV with the supercell's settings. Unless it is said below, a deep level stays put while those edges move, so its depth changes by that edge's shift.", "It isn't known whether the defect can turn negative.", "At a charge of +1, it has 6 H at 2.09 to 2.14 Å, where Mg had 6 H at 2.01 to 2.07 Å. At a charge of 0 the defect has the localised electron. 85% of its orbital is on one Ho. The Ho's 6 bonds to H, of 2.09 to 2.14 Å, lengthen by between 0.05 and 0.08 Å.", "By these energies the crystal can't form from H₂ at 1000 K and 1 bar (−0.71 eV for H), so the growth that needs the least of that gas is taken, whether or not it is the best.", "The following capture's numbers are only for information, and aren't settled, since the energy of one of its two charges isn't. At a charge of 0 the defect can capture a hole from the valence-band top, which frees 2.44 eV. The atoms then move, by 2.6 amu^½ Å in mass-weighted distance, and give 0.59 eV to phonons, so the emission peaks at 1.85 eV. Of that relaxation, 0.31 eV is the correction for the cell's size, mostly for the ions' polarisation beyond it. The motion and its forces are only those within the cell. By the forces that set off that motion, the phonons' mean energy is 111 meV, and so the Huang–Rhys factor is 5.4. That makes the band 0.60 eV wide at half its height in the cold, and 0.61 eV at 300 K. The two states' parabolas cross 1.4 eV up, which is the classical barrier to capture without light. Any error in HSE06's gap passes into these energies.", "At a charge of 0 the electron settles deeply on Ho, whose empty d levels r²SCAN may put far too low, so that charge's energy and levels aren't settled.", "These numbers aren't settled, and are only for information. With the Fermi level at the valence-band top, the formation energy came out at 1.37 eV at a charge of 0. A localised carrier's energy is from an orbital of the distorted cell without it, and moves with its band edge from r²SCAN to HSE06. Counted from the valence-band top, the runs put the level (+1/0) at 2.44 eV.", "With the Fermi level at the valence-band top, the formation energy is 6.18 eV at a charge of −1, 10.70 eV at −2 and 15.79 eV at −3. By these runs those charges are never stable, and in a larger cell the defect may not keep them.", "With the Fermi level less than 1.07 eV above the valence-band top its energy is below zero, so it would form until it had pushed the Fermi level back.", "Only the nearest neighbours are listed, so longer bonds may be left out. HSE06 often makes so wide a gap too narrow, by a few tenths of an eV or, in the widest, by over 2 eV, so levels may lie further from one edge or both than is given, and one just inside the true gap may be missed. The edges' error also passes into the formation energies of charged states, and of those with a shallow or localised carrier.", "Another form of this crystal is 3 meV per atom lower, so this one may be unstable to a distortion that this supercell can't hold."]}, "run_times": {"this_property": ["Our DFT code, r²SCAN single point (15 atoms, 49 k-points): 6 s on 4 vCPUs (Intel Xeon).", "Our DFT code, HSE06 single point with band energies (15 atoms, 25 k-points, bands at 2 k-points): 21 s on 16 vCPUs (AMD EPYC).", "Our DFT code, r²SCAN single point with band energies (15 atoms, 108 k-points, bands at 4 k-points): 10 s on 4 vCPUs (Intel Xeon).", "Our DFT code, r²SCAN DFPT Γ-point phonons, permittivity and Born charges with their ground state (15 atoms, 49 k-points, further k-points of its own for the field's response): 17 s on 16 vCPUs (AMD EPYC).", "pydefect, finite-size charge corrections, 32 runs: 2 to 4 s each on 4 vCPUs (Intel Xeon), summing to 89 s.", "Its runs, timed or not, include those on the perfect crystal, and any on an element, but not those behind its hull of competing phases."]}}